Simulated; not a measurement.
{"formula": "BaNi(SeO3)2", "space_group": "Pnma", "property": "Bader charges", "method": {"name": "r²SCAN+U (U = 2.4 eV on Ni), with Bader's analysis of the density", "program": "our DFT code", "known_error": "In our tests on over 100 crystals, our DFT code's and VASP's mean charges of an element differed by 0.01 e in the median, and by about 0.3 e at most, in perchlorates, where our DFT code's match a calculation with all the electrons."}, "notes": ["Sites are numbered by element in the order of the structure's list, and are given only where an element's atoms differ by 0.05 e or more.", "A Bader charge is not an oxidation state: in a salt it's usually smaller, and in an alloy it also counts how the atoms share the space.", "Our own script averages the atoms' charges, and gives any maximum of the density on a bond between two like atoms of a non-metal or metalloid to those atoms.", "The remaining notes are on the crystal's structure and ground state.", "In our tests on oxides of divalent Mn or Ni, the gap in r²SCAN with a U was mostly too narrow, by up to 1.8 eV.", "r²SCAN+U can choose the wrong magnetic order, or give one to a crystal that really has none."], "values": {"mean_charges_e": {"Ba": 1.69, "Ni": 1.38, "Se": 2.0, "O": -1.18}, "charges_of_unlike_sites_e": {"O1": -1.17, "O2": -1.14, "O3": -1.19, "O4": -1.18}, "mean_basin_volumes_Å3": {"Ba": 24.8, "Ni": 8.9, "Se": 14.2, "O": 14.3}}, "structure": {"cell": {"a": 14.99, "b": 5.458, "c": 7.231}, "sites": [["Ba", "4c", 0.1183, 0.25, 0.0754], ["Ni", "4c", 0.3757, 0.25, 0.2085], ["Se", "4c", 0.016, 0.25, 0.6259], ["Se", "4c", 0.23, 0.25, 0.531], ["O", "4c", 0.3423, 0.25, 0.4873], ["O", "4c", 0.4068, 0.25, 0.9287], ["O", "8d", 0.0259, 0.0103, 0.7781], ["O", "8d", 0.2242, 0.0085, 0.6796]], "relaxed_in": "r²SCAN+U (U = 2.4 eV on Ni)", "starting_structure": "a guess, made by putting other elements into another crystal's structure, and relaxing or resizing it with learned potentials"}, "ground_state": {"method": "r²SCAN+U", "program": "our DFT code", "energy_above_hull_meV_per_atom": 0, "magnetic_order": "antiferromagnetic"}, "run_times": {"this_property": ["Our DFT code, r²SCAN+U single point with Bader charges (40 atoms, 64 k-points, spin-polarised): 97 s on 16 vCPUs (AMD EPYC)."]}}